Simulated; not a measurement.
{"formula": "ZnPdPt2O6", "space_group": "Cmmm", "property": "Seebeck coefficient against doping and temperature", "of": {"carriers": "holes"}, "method": {"name": "Boltzmann equation at a constant relaxation time, on r²SCAN's bands with spin–orbit coupling", "program": "The DFT code and BoltzTraP2 26.3.1", "known_error": "In our only tests with gaps over 1 eV in r²SCAN, on three oxides and TiCoSb, whose gaps reach 2.2 eV, it fell short of all 14 measured coefficients, typically by a third."}, "notes": ["BoltzTraP2 interpolated the bands from 474 k-points that symmetry leaves distinct, and misses further points near the edges by about 1 meV.", "Each mass is that of one parabolic band with as many holes and the same conductivity or Seebeck coefficient. Those are of the holes alone, and count the undoped crystal's own among them.", "While one sign of carrier conducts, the coefficient depends on how the relaxation time changes with energy, and not on its length. The second set of values has scattering in proportion to the density of states, which in doped crystals missed measurements by more, nearly always falling short, and sometimes had the wrong sign.", "The highest power factor is sought among the dopings of 10¹⁷ to 10²¹ per cm³ that give the coefficient the carriers' own sign, and leave the Fermi level within 0.5 eV of the gap.", "Doping only moves the Fermi level in the static crystal's bands, which is crude at 10²¹ per cm³. Phonon drag and polarons are left out, and whether the crystal can be so doped or so heated isn't calculated.", "The remaining notes are on the crystal's structure and ground state.", "The gap of an oxide of Zn, Cd, In or tetravalent Sn in r²SCAN is often half the real one."], "caution": "Some of these results are doubtful; see the notes after them.", "structure": {"cell": {"a": 7.097, "b": 9.95, "c": 3.156}, "sites": [["Zn", "2a", 0, 0, 0], ["Pd", "2b", 0.5, 0, 0], ["Pt", "4f", 0.25, 0.25, 0.5], ["O", "4j", 0, 0.1494, 0.5], ["O", "8p", 0.2108, 0.3719, 0]], "relaxed_in": "r²SCAN", "starting_structure": "a calculated one, made by putting other elements into a structure from the Materials Project or the Crystallography Open Database and relaxing it with the learned potential PET-OMat"}, "values": {"net_doping_per_cm3": [1e+18, 1e+19, 1e+20, 1e+21], "seebeck_coefficient_microvolt_per_K": {"300 K": [665, 467, 273, 92], "600 K": [727, 530, 332, 132], "900 K": [402, 539, 357, 154]}, "seebeck_coefficient_with_scattering_by_density_of_states_microvolt_per_K": {"300 K": [609, 413, 230, 114], "600 K": [734, 537, 342, 161], "900 K": [548, 565, 377, 176]}, "seebeck_coefficient_by_axis_microvolt_per_K": {"a": {"300 K": [582, 383, 187, -3], "600 K": [627, 440, 241, 41], "900 K": [-493, 306, 302, 150]}, "b": {"300 K": [638, 440, 244, 30], "600 K": [661, 474, 274, 56], "900 K": [-508, 303, 299, 102]}, "c": {"300 K": [669, 471, 277, 95], "600 K": [731, 533, 335, 134], "900 K": [531, 548, 359, 155]}}, "conductivity_over_relaxation_time_1e18_per_ohm_m_s": {"300 K": [0.021, 0.21, 2.1, 20], "600 K": [0.02, 0.2, 2.0, 19], "900 K": [0.05, 0.2, 1.9, 19]}, "conductivity_over_relaxation_time_by_axis_1e18_per_ohm_m_s": {"a": {"300 K": [0.0022, 0.022, 0.19, 0.64], "600 K": [0.001, 0.01, 0.094, 0.47], "900 K": [0.0068, 0.0081, 0.066, 0.43]}, "b": {"300 K": [0.0024, 0.024, 0.24, 1.6], "600 K": [0.0017, 0.016, 0.16, 1.1], "900 K": [0.012, 0.014, 0.12, 0.85]}, "c": {"300 K": [0.058, 0.58, 5.8, 57], "600 K": [0.057, 0.57, 5.7, 56], "900 K": [0.13, 0.58, 5.6, 55]}}, "undoped_seebeck_coefficient_microvolt_per_K": {"600 K": 380, "900 K": 245}, "undoped_seebeck_coefficient_with_scattering_by_density_of_states_microvolt_per_K": {"600 K": 584, "900 K": 454}, "undoped_seebeck_coefficient_by_axis_microvolt_per_K": {"a": {"600 K": -731, "900 K": -593}, "b": {"600 K": -747, "900 K": -610}, "c": {"600 K": 645, "900 K": 437}}, "undoped_conductivity_over_relaxation_time_1e18_per_ohm_m_s": {"600 K": 0.00097, "900 K": 0.042}, "undoped_conductivity_over_relaxation_time_by_axis_1e18_per_ohm_m_s": {"a": {"600 K": 0.00022, "900 K": 0.0085}, "b": {"600 K": 0.00034, "900 K": 0.015}, "c": {"600 K": 0.0024, "900 K": 0.1}}, "undoped_carriers_of_each_sign_per_cm3": {"600 K": 3.4e+16, "900 K": 1.5e+18}, "fermi_level_below_the_valence_band_top_eV": {"300 K": [-0.13, -0.07, -0.01, 0.09], "600 K": [-0.32, -0.2, -0.08, 0.08], "900 K": [-0.46, -0.34, -0.16, 0.06]}, "conductivity_mass_in_electron_masses": {"300 K": [1.4, 1.4, 1.4, 1.4], "600 K": [1.4, 1.4, 1.4, 1.5], "900 K": [1.5, 1.5, 1.5, 1.5]}, "seebeck_mass_in_electron_masses": {"300 K": [3.8, 3.8, 3.8, 3.3], "600 K": [3.1, 3.1, 3.0, 2.5], "900 K": [2.5, 2.5, 2.5, 2.1]}, "highest_power_factor_over_relaxation_time_1e10_W_per_m_K2_s": {"300 K": 22, "600 K": 37, "900 K": 46}, "doping_at_that_power_factor_per_cm3": {"300 K": 4e+20, "600 K": 6e+20, "900 K": 7e+20}, "seebeck_coefficient_at_that_power_factor_microvolt_per_K": {"300 K": 158, "600 K": 179, "900 K": 182}, "gap_of_these_bands_eV": 1.01}, "ground_state": {"method": "r²SCAN", "program": "dft", "energy_above_hull_meV_per_atom": 0, "magnetic_order": "none"}, "notes_on_the_results": {"notes": ["The undoped crystal's own electrons and holes change the coefficient by 10 μV/K or more up to 10¹⁹ per cm³ at 900 K, and the second set's often at heavier doping and lower temperature too. Those values hang on the gap, and on giving electrons and holes the same relaxation time. r²SCAN usually makes a gap too narrow. HSE06 gives these bands a gap of 2.18 eV.", "The bands have a gap of 1.01 eV, against a gap of 1.00 eV without spin–orbit coupling.", "Within 0.3 eV of their top, the valence bands have maxima at the zone-boundary point k = (0, 1, 0.5) (one valley). Here k is in the reciprocal axes of the conventional cell. Valleys with a barrier of under 15 meV between them count as one.", "The undoped values hang on the gap, and the coefficient above all on the assumption that electrons and holes have the same relaxation time. At 600 K they hold only for a perfect crystal, since a real one's defects can outnumber so few carriers. At 300 K the gap is too wide for the sums to give them.", "The values without an axis are for grains of all orientations side by side. It can conduct under 5% as well along a and along b as it does at best, so the coefficient there is of little use, and a few carriers of the other sign can set it."]}, "run_times": {"this_property": ["r²SCAN+SOC single point with band energies, 3 runs (10 atoms, 105 k-points): from 10 s (bands at 73 k-points) to 28 s (bands at 250 k-points) on 16 vCPUs (AMD EPYC), summing to 61 s.", "BoltzTraP2, band interpolation and Boltzmann transport (10 atoms, 7 bands, 474 irreducible k-points): 7 s on 4 vCPUs (AMD EPYC).", "BoltzTraP2, band interpolation and search for valleys (10 atoms, 7 bands, 474 irreducible k-points): 4 s on 4 vCPUs (AMD EPYC).", "Together these used 17 vCPU-minutes."]}}